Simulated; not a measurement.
{"formula": "Ca2ZrPt4Ga3", "space_group": "P-4m2", "property": "orbital make-up of the electronic states", "method": {"name": "r²SCAN, with Löwdin's projections of the states", "program": "our DFT code", "known_error": "In our tests on 61 crystals, our DFT code and VASP agreed within 0.05 eV on a centre and 1 point on a share nine times in ten, but another choice of orbitals often changes a share by 10 to 60% of itself, and typically moves a centre by 0.1 eV, or by 0.3 for an early metal's d and 0.7 for a metal's p."}, "notes": ["Our DFT code projects the states on free atoms' orbitals, made orthogonal by Löwdin's method, and our own script averages over energy, so counts and shares are approximate.", "A shell's centre is the mean energy of the middle 80% of its filled states, over all its element's atoms, and its marks are the means around their 10% and 90% points. Its count includes its share of the bonds, so a formally empty shell has one too.", "Energies are from the Fermi level, and states are counted down to −12 eV, or −17 for Zr 4d, Ga 4s and Ga 4p. A shell may have gaps between its marks, so its centre is a mean and needn't be a level. Weight in a distant band can pull a mark far out, and the centre too.", "Densities of states are of both spins, and are converged to about 5%, except beside narrow peaks and in dips. Those at the Fermi level are averaged over about 0.1 eV, so beside a steep edge they take in its tail.", "The rest of the states lies in shells that aren't named, such as most elements' outer s, or in no orbital, as between the atoms. Most metals' empty p shells aren't projected on, so their neighbours' counts and shares take in part of that weight.", "The empty d shell of Ca is projected on for the shares, and not for the counts.", "The d shell of Ca is wide enough to take in part of the neighbours' states, so its weight at the Fermi level can be too high.", "These states are calculated without spin–orbit coupling, which would split Pt 5d."], "structure": {"cell": {"a": 4.153, "c": 11.232}, "sites": [["Ca", "2g", 0, 0.5, 0.2644], ["Zr", "1a", 0, 0, 0], ["Pt", "1c", 0.5, 0.5, 0.5], ["Pt", "1d", 0, 0, 0.5], ["Pt", "2g", 0, 0.5, 0.8495], ["Ga", "1b", 0.5, 0.5, 0], ["Ga", "2g", 0, 0.5, 0.6287]], "relaxed_in": "r²SCAN", "starting_structure": "a calculated one from the Alexandria database"}, "values": {"filled_shells": {"Zr 4d": {"electrons_per_atom": 3.0, "centre_eV": -2.8, "lower_mark_eV": -5.5, "upper_mark_eV": -0.3}, "Pt 5d": {"electrons_per_atom": 9.0, "centre_eV": -3.78, "lower_mark_eV": -5.3, "upper_mark_eV": -2.4}, "Ga 4s": {"electrons_per_atom": 1.3, "centre_eV": -6.96, "lower_mark_eV": -8.9, "upper_mark_eV": -1.8}, "Ga 4p": {"electrons_per_atom": 2.5, "centre_eV": -3.31, "lower_mark_eV": -5.9, "upper_mark_eV": -0.5}}, "states_at_the_fermi_level_per_eV_per_atom": 0.51, "mean_states_per_eV_per_atom_in_ranges_from_the_fermi_level": {"−1.5 to 0 eV": 0.4, "−0.3 to 0 eV": 0.51, "0 to 0.3 eV": 0.47, "0 to 1.5 eV": 0.52}, "shares_at_the_fermi_level_percent": {"Ga 4p": 29, "Zr 4d": 25, "Pt 5d": 19, "Ca 3d": 14, "Ga 4s": 3, "the rest": 10}, "states_at_the_fermi_level_per_eV_per_atom_of_its_element": {"Ca 3d": 0.36, "Zr 4d": 1.26, "Pt 5d": 0.25, "Ga 4s": 0.045, "Ga 4p": 0.49}}, "ground_state": {"method": "r²SCAN", "program": "our DFT code", "energy_above_hull_meV_per_atom": 57, "magnetic_order": "none"}, "notes_on_the_results": {"notes": ["Within 1.5 eV of the Fermi level the density of states, per eV and atom and averaged over about 0.1 eV, is highest (0.66) at +0.45 eV. Within 1.5 eV of the Fermi level it is lowest (0.25) at the lower end of that range."]}, "run_times": {"this_property": ["Our DFT code, r²SCAN single point with density of states, 2 runs (10 atoms, 324 k-points, 1,536-point k-mesh for the density of states): 27 to 34 s each on 16 vCPUs (AMD EPYC).", "Of these, the runs added for the analysis of the shells (methods run: r²SCAN) used 9.1 vCPU-minutes.", "Of these, the runs added for the analysis of the Fermi level (methods run: r²SCAN) used 7.2 vCPU-minutes.", "A calculation may also rest on runs that weren't added for it."]}}